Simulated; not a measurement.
{"formula": "BaSrAg2Te2F2", "space_group": "P4mm", "property": "point defect", "of": {"defect": "F vacancy"}, "method": {"name": "r²SCAN supercell at one k-point, searched from several starting structures in PBEsol, corrected for its size, and set against HSE06's band edges", "program": "VASP 6.6.1, with our DFT code for the band edges and the permittivity, and pydefect 0.10.1 for the correction", "known_error": "Seven anion vacancies' levels were 0.6 eV from measured ones on average; formation energies were 0.5 eV off for Schottky and Frenkel pairs, nearly all in halides, and a like calculation of neutral oxygen vacancies was 0.8 eV off."}, "notes": ["Charges from +1 to −1 were calculated, in a supercell of 48 atoms whose images lie 9.9 Å apart. There, at one mean-value k-point, away from Γ, VASP relaxed six defect structures with PBEsol, and then, with r²SCAN, the best at each charge that the defect held. A relaxation stops, often at its first step in the second functional, once it is predicted to gain under 4 meV more in the first or 8 meV in the second, and that gain is counted. One that runs out of steps may have up to 50 meV left. The size correction (after Kumagai and Oba) uses a static permittivity of 13.2 to 13.9 by axis.", "F₂ is taken as no richer than at 1000 K and 1 bar, and all else is at 0 K.", "The remaining notes are on the crystal's structure and ground state.", "r²SCAN puts Cu's and Ag's filled d levels too high, so such a compound's gap is typically 0.6 to 1.1 eV too narrow, and can close.", "With spin–orbit coupling a gap in r²SCAN is usually too narrow, so it needn't be nearer the real one than the gap without."], "values": {"host_band_gap_eV": 2.29, "stable_charges": [1, 0], "transition_levels": [{"charges": "+1/0", "above_valence_band_eV": 1.48, "below_conduction_band_eV": 0.81}], "formation_energy_with_fermi_level_at_valence_band_top_eV": {"+1": 0.48, "0": 1.96, "-1": 4.35}, "formation_energy_with_fermi_level_in_mid_gap_eV": 1.62, "growth_for_these_energies": {"favours_the_defect": "most", "chemical_potentials_from_elements_at_0_K_eV": {"F": -4.54}, "in_equilibrium_with": ["the phases into which the crystal would decompose, in its place", "elemental Ag", "solid SrAgTeF from the Materials Project", "solid SrTe from the Materials Project"]}, "opposite_growth": {"chemical_potentials_from_elements_at_0_K_eV": {"F": -4.25}, "in_equilibrium_with": ["the phases into which the crystal would decompose, in its place", "elemental Te", "solid SrAgTeF from the Materials Project", "solid Ag₂Te from our own calculations", "solid SrF₂ from the Materials Project"], "adds_to_formation_energy_eV": 0.29}, "unpaired_electrons": {"+1": 0, "0": 1}, "capture_of_a_carrier": {"charge_before": 0, "captures": "hole", "zero_phonon_line_eV": 1.48, "relaxation_energy_eV": 0.47, "mean_phonon_energy_meV": 19, "huang_rhys_factor": 24.8, "classical_barrier_to_nonradiative_capture_eV": 0.54, "emission_peak_if_radiative_eV": 1.01, "emission_width_at_300_K_eV": 0.37}}, "structure": {"cell": {"a": 4.439, "c": 9.715}, "sites": [["Ag", "2c", 0.5, 0, 0], ["Ba", "1a", 0, 0, 0.3634], ["Sr", "1b", 0.5, 0.5, 0.6436], ["Te", "1a", 0, 0, 0.8091], ["Te", "1b", 0.5, 0.5, 0.1925], ["F", "2c", 0.5, 0, 0.5159]], "relaxed_in": "r²SCAN", "starting_structure": "a calculated one from the Open Quantum Materials Database"}, "ground_state": {"method": "r²SCAN", "program": "our DFT code", "energy_above_hull_meV_per_atom": 7, "magnetic_order": "none"}, "notes_on_the_results": {"notes": ["Aligned by the mean electrostatic potential, HSE06's valence-band top lies 0.32 eV below r²SCAN's, and its conduction-band bottom 0.07 eV above r²SCAN's, whose gap is 1.90 eV with the supercell's settings. These values leave out spin–orbit coupling, which narrows the ground state's gap by 0.20 eV. Unless it is said below, a deep level stays put while those edges move, so its depth changes by that edge's shift.", "No negative state was found to be stable in the gap (though the crossing (0/−1) lies only 0.10 eV inside the conduction band).", "At a charge of +1, its 2 nearest Sr (at first 2.54 Å away) move about 0.25 Å outwards, and its 2 nearest Ba (at first 2.67 Å away) move about 0.1 Å outwards. At a charge of 0, with one unpaired electron and 67% of the atoms' spin on two Ba and two Sr, its 2 nearest Sr (at first 2.54 Å away) move about 0.1 Å outwards, and its 2 nearest Ba (at first 2.67 Å away) move about 0.05 Å outwards.", "These energies put the crystal 7 meV per atom above its competing phases of other formulas, which is within the functional's error, so it is taken as level with them, which narrows the chemical potentials' range or fixes them.", "At a charge of 0 the defect can capture a hole from the valence-band top, which frees 1.48 eV. The atoms then move, by 3.7 amu^½ Å in mass-weighted distance, and give 0.47 eV to phonons, so the emission peaks at 1.01 eV. Of that relaxation, 0.18 eV is the correction for the cell's size, mostly for the ions' polarisation beyond it. The motion and its forces are only those within the cell. By the forces that set off that motion, the phonons' mean energy is 19 meV, and so the Huang–Rhys factor is 25. That makes the band 0.22 eV wide at half its height in the cold, and 0.37 eV at 300 K. The two states' parabolas cross 0.54 eV up, which is the classical barrier to capture without light. Any error in HSE06's gap passes into these energies. Stiff modes rule the phonons' mean energy, so the Huang–Rhys factor is a lower bound. In our tests in GaN, this method's emission peaks were 0.15 to 0.9 eV too low."]}, "run_times": {"this_property": ["Our DFT code, r²SCAN single point (8 atoms, 75 k-points): 8 s on 4 vCPUs (AMD EPYC).", "Our DFT code, HSE06 single point with band energies (8 atoms, 75 k-points, bands at 1 k-point): 39 s on 16 vCPUs (AMD EPYC).", "Our DFT code, r²SCAN single point with band energies (8 atoms, 147 k-points, bands at 4 k-points): 11 s on 4 vCPUs (AMD EPYC).", "Our DFT code, r²SCAN DFPT Γ-point phonons, permittivity and Born charges with their ground state (8 atoms, 72 k-points, 200-point k-mesh for the density and further k-points of its own for the field's response): 34 s on 16 vCPUs (AMD EPYC).", "pydefect, finite-size charge corrections, 7 runs: 2 to 3 s each on 4 vCPUs (Intel Xeon), summing to 17 s.", "Its runs, timed or not, include those on the perfect crystal, and any on an element, but not those behind its hull of competing phases."]}}